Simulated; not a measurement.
{"formula": "BaSnS2", "space_group": "P2_1/c", "property": "relaxed structure and ground state", "method": {"name": "LDA", "program": "dft", "in_general": "The crystal is relaxed with density functional theory in a plane-wave PAW code, using LDA, the local density approximation, with spin. DFT starts from a learned potential's guess (PET-MAD or PET-OMat) where that lies near the starting structure, and from the starting structure too where the guess goes far. A few collinear magnetic orders are tried wherever a moment survives, and the relaxation keeps the starting symmetry unless such an order lowers it. All this is at 0 K, for perfectly ordered crystals, without zero-point energy, spin–orbit coupling, a Hubbard U or long-range dispersion forces.", "caveats": ["Its PAW files were made for PBE, and in tests two programs' LDA formation energies typically differed by 0.01 eV per atom, and by 0.02 in oxides."]}, "values": {"volume_Å3_per_atom": 26.88, "density_g_per_cm3": 4.94, "formation_energy_eV_per_atom": -1.371, "band_gap_eV": 1.61, "least_direct_gap_eV": 1.72, "magnetic_order": "none"}, "structure": {"cell": {"a": 5.988, "b": 11.826, "c": 6.129, "beta": 97.66}, "sites": [["Ba", "4e", 0.0724, 0.1162, 0.2664], ["Sn", "4e", 0.4455, 0.6319, 0.688], ["S", "4e", 0.1316, 0.1267, 0.774], ["S", "4e", 0.4145, 0.6546, 0.1064]], "relaxed_in": "LDA", "starting_structure": "a measured one from the Crystallography Open Database", "before_relaxation": {"space_group": "P2_1/c", "cell": {"a": 6.085, "b": 12.14, "c": 6.236, "beta": 97.06}, "sites": [["Ba", "4e", 0.0567, 0.1204, 0.2589], ["Sn", "4e", 0.4588, 0.6307, 0.6982], ["S", "4e", 0.1249, 0.1239, 0.7668], ["S", "4e", 0.4301, 0.6619, 0.1084]]}}, "measured": ["Measured at an unlisted temperature: a = 6.085 Å, b = 12.140 Å, c = 6.236 Å and β = 97.06° (Iglesias and Steinfink, Acta Crystallographica B 29, 1480, 1973; COD 2106986). The relaxed volume is 5.9% smaller. In the measured cell, the relaxed fractional coordinates put every atom within 0.13 Å of its measured place."], "notes_on_the_results": {"notes": ["Relaxed BaSnS₂: space group P2_1/c, 16 atoms in the primitive cell, 26.88 Å³ per atom, 4.94 g/cm³", "Neighbours: Ba has 6 S at 3.06 to 3.15 Å. Sn has 3 S (1 at 2.51, 1 at 2.58 and 1 at 2.61 Å) [SnS₃ trigonal pyramid]. S1 has 1 Sn at 2.51 Å and 4 Ba (1 at 3.06, 2 at 3.09 and 1 at 3.12 Å). S2 has 2 Sn at 2.58 and 2.61 Å (106° apart) and 2 Ba at 3.10 and 3.15 Å. The shortest Ba–Sn distance is 3.76 Å and Sn–Sn 3.98 Å.", "Formation energy: −1.371 eV per atom, from bcc Ba (space group Im-3m), white Sn (space group I4_1/amd; LDA puts this form 18 meV per atom lower than grey Sn) and orthorhombic S₈ (space group Fddd).", "Magnetism: no moments survive from a start with parallel spins.", "Band gap (LDA): 1.61 eV, indirect, from a point near k = (0.49, 0, −0.35) to a point near k = (0.34, 0.04, 0.39). At their nearest, the two edges' k-points lie 0.18 Å⁻¹ apart. The least direct gap is 1.72 eV, at a point near k = (0.52, 0, −0.36). Here k is in the reciprocal axes of the conventional cell."]}, "run_times": {"this_calculation": ["LDA single point, 2 runs (16 atoms): 12 s (24 k-points, spin-polarised) and 15 s (84 k-points) on 4 vCPUs (AMD EPYC).", "LDA relaxation (16 atoms, 24 k-points, 7 steps): 16 s on 4 vCPUs (AMD EPYC).", "LDA single point with band energies (16 atoms, 24 k-points, bands at 77 k-points): 8 s on 16 vCPUs (AMD EPYC).", "LDA single point with band energies, 2 runs (16 atoms, 24 k-points): 11 s (bands at 27 k-points) and 13 s (bands at 38 k-points) on 4 vCPUs (AMD EPYC).", "Together these used 6.6 vCPU-minutes."]}}